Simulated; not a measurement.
{"formula": "La2Si2O7", "space_group": "P-1", "property": "phonon spectrum", "method": {"name": "harmonic phonons by finite displacements in r²SCAN", "program": "The DFT code for the forces and phonopy 4.13 for the interpolation, with our own scripts for the force constants and sums", "known_error": "In our tests of r²SCAN on insulators without moments, the highest optical frequency at Γ, without any longitudinal shift, was typically 1.3% from the measured one (91 crystals) and the entropy at 298 K 1.2% (62), with nine in ten within about 6 and 4%, but one soft polar mode was 30% too low."}, "notes": ["The force constants are from frozen waves at 8 distinct wavevectors, on a superlattice that is at least 13 Å across.", "The LO–TO splitting is from Born charges and ε∞ found by perturbation theory with r²SCAN.", "The optical frequencies at Γ are without the shift of the longitudinal modes.", "The sums over the modes are given whether or not the crystal survives to each temperature, and leave out anharmonicity and thermal expansion.", "An instability between the calculated wavevectors could be missed, as could a weak one to a uniform strain.", "The Debye temperature is that of a Debye spectrum with the same mean frequency, and can lie far from the usual one, which rests on the sound waves.", "The dispersion's lines are in the reciprocal axes of the conventional cell, and run from Γ up to the wave that doubles the primitive cell. A point with * is interpolated, which is least sure for the lowest branches, and can make a real mode imaginary. At ζ = 0 the longitudinal modes have their shift for that direction. Only the lowest and the highest modes are listed, and … stands for the rest.", "Wavevectors q are in the reciprocal axes of the conventional cell.", "The remaining notes are on the crystal's structure and ground state.", "The gap in r²SCAN is typically 20 to 30% too narrow, by our tests."], "values": {"has_imaginary_modes": false, "highest_frequency_cm-1": 1054, "optical_frequencies_at_gamma_cm-1": [50, 57, 63, 69, 72, 75, 77, 88, 95, 97, 103, 103, 112, 114, 119, 120, 133, 139, 140, 144, 147, 148, 150, 156, 159, 160, 171, 171, 176, 182, 184, 185, 189, 192, 194, 198, 208, 211, 217, 220, 221, 226, 228, 229, 234, 240, 242, 245, 248, 250, 253, 254, 259, 263, 270, 276, 283, 300, 305, 317, 326, 330, 335, 341, 343, 350, 360, 373, 387, 402, 408, 416, 428, 430, 435, 441, 450, 457, 461, 464, 471, 483, 485, 488, 491, 494, 499, 501, 507, 508, 532, 539, 540, 549, 552, 560, 563, 691, 697, 697, 700, 838, 838, 850, 850, 870, 885, 885, 890, 896, 903, 908, 912, 918, 925, 938, 942, 947, 948, 953, 962, 971, 974, 976, 985, 986, 994, 1000, 1031], "highest_longitudinal_frequency_at_gamma_cm-1": 1054, "frequencies_at_zone_boundary_cm-1": {"q = (0, 0, 1/2)": [35, 36, 38, 39, 60, 63, 69, 75, 81, 85, 88, 89, 96, 98, 103, 104, 115, 116, 122, 125, 138, 138, 144, 144, 151, 154, 157, 161, 169, 172, 175, 178, 180, 185, 190, 192, 194, 198, 200, 203, 212, 220, 222, 222, 224, 225, 233, 237, 244, 245, 246, 252, 252, 253, 258, 260, 268, 274, 278, 291, 300, 315, 321, 324, 332, 335, 340, 348, 352, 359, 370, 387, 406, 413, 417, 422, 434, 437, 442, 449, 459, 459, 469, 470, 484, 487, 490, 492, 497, 499, 502, 510, 534, 537, 542, 546, 555, 555, 563, 564, 690, 696, 699, 700, 839, 847, 849, 851, 875, 884, 889, 893, 899, 901, 909, 913, 919, 927, 938, 942, 950, 953, 956, 960, 973, 976, 981, 984, 996, 997, 1033, 1034], "q = (1/2, 0, 0)": [47, 48, 59, 64, 68, 77, 84, 86, 88, 95, 97, 104, 106, 117, 120, 121, 121, 126, 130, 133, 138, 144, 146, 152, 155, 159, 162, 169, 170, 171, 176, 177, 178, 179, 181, 193, 195, 203, 208, 210, 212, 214, 218, 222, 225, 230, 230, 233, 234, 236, 244, 246, 253, 263, 266, 270, 271, 275, 280, 285, 302, 308, 317, 322, 328, 338, 338, 353, 353, 368, 370, 390, 398, 399, 414, 420, 429, 435, 439, 444, 451, 457, 461, 469, 473, 476, 487, 492, 496, 508, 508, 515, 516, 522, 536, 541, 548, 551, 567, 574, 687, 700, 700, 706, 839, 842, 849, 850, 882, 885, 889, 896, 900, 901, 908, 911, 912, 923, 941, 946, 953, 955, 959, 962, 974, 981, 983, 988, 992, 1006, 1028, 1039], "q = (0, 1/2, 0)": [48, 58, 62, 64, 70, 79, 82, 86, 89, 91, 94, 98, 100, 106, 113, 118, 121, 123, 126, 130, 138, 140, 142, 146, 150, 151, 154, 163, 166, 170, 170, 177, 184, 186, 189, 196, 200, 200, 204, 206, 213, 216, 218, 223, 226, 230, 231, 235, 235, 243, 245, 247, 249, 252, 259, 265, 266, 272, 281, 292, 296, 303, 321, 328, 329, 344, 348, 352, 361, 362, 373, 377, 389, 402, 420, 424, 429, 435, 442, 452, 456, 456, 459, 469, 475, 480, 483, 493, 497, 501, 508, 514, 522, 523, 532, 536, 553, 556, 562, 568, 693, 697, 698, 705, 838, 839, 855, 856, 873, 875, 894, 894, 907, 908, 914, 920, 924, 929, 934, 938, 947, 948, 957, 963, 969, 974, 978, 978, 1000, 1008, 1035, 1035], "q = (1/2, 0, 1/2)": [52, 56, 64, 67, 71, 78, 79, 87, 88, 95, 96, 98, 110, 114, 118, 120, 124, 125, 126, 136, 137, 143, 143, 146, 154, 156, 164, 167, 170, 175, 178, 179, 183, 183, 188, 191, 193, 197, 202, 205, 211, 215, 220, 222, 222, 230, 230, 234, 239, 239, 246, 247, 253, 256, 265, 267, 269, 280, 282, 291, 302, 305, 320, 321, 329, 336, 340, 341, 360, 368, 373, 374, 404, 410, 412, 416, 426, 434, 440, 445, 448, 459, 466, 470, 476, 481, 483, 484, 500, 500, 501, 519, 523, 528, 532, 544, 545, 549, 568, 573, 687, 699, 701, 706, 842, 845, 846, 848, 882, 886, 890, 894, 902, 902, 907, 907, 916, 922, 941, 945, 953, 953, 959, 966, 973, 978, 983, 986, 990, 1014, 1019, 1044], "q = (0, 1/2, 1/2)": [53, 66, 66, 70, 71, 77, 81, 81, 86, 91, 96, 97, 104, 107, 113, 116, 117, 119, 122, 131, 132, 139, 140, 142, 150, 152, 160, 162, 165, 168, 176, 177, 182, 188, 189, 196, 196, 203, 204, 211, 213, 213, 220, 228, 228, 229, 231, 233, 238, 240, 241, 246, 249, 257, 261, 263, 266, 274, 278, 288, 298, 298, 326, 327, 330, 338, 350, 352, 356, 356, 380, 382, 395, 408, 412, 424, 427, 429, 445, 447, 457, 458, 461, 471, 473, 483, 485, 494, 499, 503, 505, 514, 518, 528, 533, 539, 548, 557, 561, 566, 693, 696, 699, 705, 837, 839, 855, 856, 871, 876, 894, 894, 906, 912, 915, 921, 922, 924, 932, 938, 948, 952, 958, 964, 969, 976, 979, 979, 992, 1003, 1031, 1044], "q = (1/2, 1/2, 0)": [66, 76, 84, 85, 88, 90, 91, 95, 98, 98, 102, 104, 107, 112, 113, 121, 126, 131, 132, 133, 138, 139, 145, 146, 150, 159, 162, 164, 169, 172, 173, 176, 177, 184, 188, 194, 196, 197, 205, 207, 210, 213, 218, 222, 226, 229, 232, 238, 240, 249, 250, 253, 253, 257, 259, 259, 270, 271, 285, 296, 302, 311, 320, 333, 337, 337, 343, 347, 351, 364, 369, 375, 389, 396, 406, 422, 423, 434, 437, 446, 447, 457, 464, 472, 473, 476, 481, 488, 499, 502, 506, 512, 518, 522, 524, 528, 554, 561, 565, 574, 690, 699, 700, 704, 840, 843, 851, 853, 875, 880, 888, 889, 897, 905, 913, 914, 921, 934, 942, 947, 948, 953, 956, 960, 974, 981, 983, 987, 1003, 1015, 1019, 1039], "q = (1/2, 1/2, 1/2)": [70, 71, 83, 85, 86, 91, 92, 94, 97, 98, 98, 101, 104, 109, 114, 122, 125, 130, 133, 135, 138, 142, 144, 149, 151, 156, 165, 167, 167, 172, 174, 178, 179, 183, 191, 191, 197, 197, 207, 208, 212, 217, 219, 220, 227, 228, 234, 237, 238, 241, 246, 248, 254, 254, 262, 272, 275, 278, 281, 288, 298, 303, 321, 332, 335, 337, 341, 346, 359, 362, 373, 378, 386, 395, 409, 422, 424, 429, 441, 442, 447, 457, 466, 467, 479, 479, 486, 488, 497, 502, 505, 509, 517, 525, 527, 528, 553, 553, 571, 573, 692, 696, 701, 704, 840, 842, 851, 853, 876, 879, 888, 890, 898, 903, 912, 915, 927, 928, 940, 946, 948, 955, 963, 966, 970, 974, 984, 989, 998, 1008, 1031, 1038]}, "dispersion_cm-1": {"(ζ, 0, 0)": {"ζ = 0": [0, 0, 0, 50, 57, 63, 69, 73, 75, 77, 88, 95, 97, 103, 104, 112, 114, "…", 986, 989, 994, 1030, 1047], "ζ = 1/4*": [27, 32, 54, 63, 67, 73, 74, 81, 84, 88, 92, 98, 99, 107, 109, "…", 988, 992, 1003, 1025, 1044], "ζ = 1/2": [47, 47, 59, 64, 68, 77, 84, 86, 89, 95, 97, 104, 106, 117, 120, "…", 988, 992, 1006, 1028, 1039]}, "(0, ζ, 0)": {"ζ = 0": [0, 0, 0, 50, 57, 64, 69, 73, 75, 77, 88, 95, 97, 103, 104, 112, 114, "…", 986, 994, 1000, 1018, 1050], "ζ = 1/4*": [27, 34, 60, 65, 67, 71, 77, 78, 83, 85, 88, 90, 101, 102, 106, "…", 982, 995, 1012, 1018, 1045], "ζ = 1/2": [48, 58, 62, 64, 70, 79, 82, 86, 89, 91, 94, 98, 100, 107, 113, "…", 978, 1000, 1008, 1035, 1035]}, "(0, 0, ζ)": {"ζ = 0": [0, 0, 0, 50, 58, 64, 69, 73, 75, 77, 88, 95, 97, 103, 103, 112, 114, "…", 986, 994, 997, 1031, 1036], "ζ = 1/4*": [18, 19, 41, 50, 52, 59, 66, 72, 79, 82, 88, 95, 96, 102, 106, "…", 985, 995, 997, 1032, 1035], "ζ = 1/2": [35, 36, 38, 39, 60, 63, 69, 75, 81, 85, 88, 89, 96, 98, 103, "…", 984, 996, 997, 1033, 1034]}}, "density_of_states": {"bin_width_cm-1": 100, "percent_of_modes": [9, 19, 17, 9, 12, 8, 2, 1, 6, 12, 2]}, "mean_frequency_cm-1": 430, "mean_frequency_by_element_cm-1": {"La": 130, "Si": 590, "O": 469}, "debye_temperature_of_the_mean_frequency_K": 824, "widest_gap_cm-1": 131, "branch_groups": [{"branches": 100, "range_cm-1": [0, 574], "kinetic_energy_percent": {"O": 63, "La": 24, "Si": 13}}, {"branches": 4, "range_cm-1": [687, 706], "kinetic_energy_percent": {"O": 59, "Si": 40}}, {"branches": 4, "range_cm-1": [837, 859], "kinetic_energy_percent": {"O": 84, "Si": 16}}, {"branches": 24, "range_cm-1": [870, 1054], "kinetic_energy_percent": {"O": 64, "Si": 36}}], "zero_point_energy_meV_per_atom": 79.9, "vibrational_free_energy_meV_per_atom": {"50 K": 80, "100 K": 78, "200 K": 69, "298 K": 53, "600 K": -29, "1000 K": -191}, "vibrational_entropy_J_per_K_mol_atoms": {"50 K": 1.4, "100 K": 5.0, "200 K": 12.5, "298 K": 18.7, "600 K": 32.7, "1000 K": 44.5}, "isochoric_heat_capacity_J_per_K_mol_atoms": {"50 K": 3.0, "100 K": 7.7, "200 K": 13.8, "298 K": 17.4, "600 K": 22.2, "1000 K": 23.8}, "isochoric_specific_heat_at_298_K_J_per_g_K": 0.43, "mean_on_site_force_constant_N_per_m": {"La": 183, "Si": 742, "O": 281}, "rms_displacement_along_one_axis_at_298_K_Å": {"La": 0.077, "Si": 0.069, "O": 0.091}, "rms_displacement_along_one_axis_at_0_K_Å": {"La": 0.034, "Si": 0.041, "O": 0.058}, "rms_displacement_by_axis_at_298_K_Å": {"La": {"a": 0.076, "b": 0.081, "c": 0.073}, "Si": {"a": 0.069, "b": 0.07, "c": 0.067}, "O": {"a": 0.092, "b": 0.092, "c": 0.089}}}, "structure": {"cell": {"a": 6.82, "b": 6.875, "c": 12.517, "alpha": 82.84, "beta": 88.3, "gamma": 88.88}, "sites": [["La", "2i", 0.0809, 0.3337, 0.1558], ["La", "2i", 0.2377, 0.7152, 0.3517], ["La", "2i", 0.3226, 0.2631, 0.8615], ["La", "2i", 0.3692, 0.8671, 0.6394], ["Si", "2i", 0.1625, 0.8141, 0.0885], ["Si", "2i", 0.1634, 0.1942, 0.4118], ["Si", "2i", 0.2268, 0.3956, 0.6068], ["Si", "2i", 0.4302, 0.7844, 0.8962], ["O", "2i", 0.0037, 0.3266, 0.9517], ["O", "2i", 0.0182, 0.8663, 0.6546], ["O", "2i", 0.0608, 0.9817, 0.1499], ["O", "2i", 0.0766, 0.4155, 0.7086], ["O", "2i", 0.0926, 0.2832, 0.5242], ["O", "2i", 0.2937, 0.6384, 0.8385], ["O", "2i", 0.2974, 0.3521, 0.3363], ["O", "2i", 0.2995, 0.9035, 0.9827], ["O", "2i", 0.3035, 0.5971, 0.5423], ["O", "2i", 0.3085, 0.67, 0.1655], ["O", "2i", 0.3072, 0.0053, 0.447], ["O", "2i", 0.3804, 0.3151, 0.045], ["O", "2i", 0.4026, 0.2505, 0.6531], ["O", "2i", 0.4886, 0.9621, 0.8039]], "relaxed_in": "r²SCAN", "starting_structure": "a measured one from the Crystallography Open Database"}, "ground_state": {"method": "r²SCAN", "program": "dft", "energy_above_hull_meV_per_atom": 0, "magnetic_order": "none"}, "notes_on_the_results": {"notes": ["The zone's boundary is listed only where a wave doubles the cell. The softest mode there has 67% of its kinetic energy on La, 22% on O and 11% on Si."]}, "run_times": {"this_property": ["r²SCAN single point, 595 runs: from 18 s (44 atoms, 32 k-points) to 68 s (88 atoms, 16 k-points) on 16 vCPUs (AMD EPYC), summing to 7.4 h.", "r²SCAN DFPT permittivity and Born charges with their ground state (44 atoms, 16 k-points, further k-points of its own for the field's response): 4 s on one H100 GPU.", "phonopy, phonon spectrum and thermal properties from given force constants (44 atoms): 22 s on 4 vCPUs (AMD EPYC).", "phonopy, phonon density of states from given force constants (44 atoms): 8 s on 4 vCPUs (AMD EPYC).", "phonopy, phonon dispersion from given force constants (44 atoms): 3 s on 4 vCPUs (AMD EPYC).", "Together these used 118 vCPU-hours and 4 s of an H100."]}}